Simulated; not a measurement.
{"formula": "CoTi4Te8", "space_group": "C2/m", "property": "plasma frequency and Fermi velocity", "method": {"name": "r²SCAN+rVV10", "program": "The DFT code and BoltzTraP2 26.3.1", "known_error": "In our tests on 28 metals, its plasma frequencies missed the measured ones by 13% in the median and were mostly too high, most of all in the magnets Fe and FeSn, at 1.7 and 2.6 times the measured."}, "notes": ["BoltzTraP2 interpolated the bands from 1386 irreducible k-points. The sums over the Fermi surface are at 300 K, without spin–orbit coupling. The plasma frequency is Drude's, unscreened. All electrons are taken to have one mean free path λ, which isn't calculated. Correlations that make electrons heavier are left out.", "These are the figures of the magnetic order that is given, and can change much with that order.", "The remaining notes are on the crystal's structure and ground state.", "r²SCAN+rVV10 can give a metal moments that are too large, or that the real one lacks, and can choose the wrong order.", "r²SCAN puts the magnetic metals Cr, Fe and Co too low in energy beside many of their compounds, so this crystal's energy above the hull may be too high."], "structure": {"cell": {"a": 12.72, "b": 7.652, "c": 9.163, "beta": 133.76}, "sites": [["Co", "2a", 0, 0, 0], ["Ti", "4h", 0, 0.2633, 0.5], ["Ti", "4i", 0.2515, 0, 0.0085], ["Te", "4i", 0.0447, 0, 0.3352], ["Te", "4i", 0.4495, 0, 0.6689], ["Te", "8j", 0.2023, 0.2531, 0.169]], "relaxed_in": "r²SCAN+rVV10", "starting_structure": "a guess, made by putting other elements into another crystal's structure, and relaxing or resizing it with learned potentials"}, "values": {"plasma_frequency_eV": 1.97, "rms_fermi_velocity_1e5_m_per_s": 2.82, "resistivity_times_mean_free_path_1e-16_ohm_m2": 37.7, "lowest_plasma_frequency_eV": 1.39, "highest_plasma_frequency_eV": 2.36, "resistivity_times_mean_free_path_along_best_axis_1e-16_ohm_m2": 26.7, "resistivity_times_mean_free_path_along_worst_axis_1e-16_ohm_m2": 72.2, "spin_polarisation_of_current_percent": -2}, "ground_state": {"method": "r²SCAN+rVV10", "program": "dft", "energy_above_hull_meV_per_atom": 28, "magnetic_order": "ferromagnetic"}, "notes_on_the_results": {"notes": ["The plasma frequency is 2.36 eV along b, 2.03 at 9° from the normal to the ab plane and 1.39 at 9° from a, with a root mean square of 1.97.", "The resistivity times λ is 26.7 × 10⁻¹⁶ Ω m² along b, 35.4 at 9° from the normal to the ab plane and 72.2 at 9° from a, with a harmonic mean of 37.7.", "The mean plasma frequency is 1.38 eV for the majority spin and 1.41 eV for the minority spin, which add in squares. In these sums the two spins have 0.22 and 0.25 states per eV and atom, with root-mean-square velocities of 2.89 and 2.75 × 10⁵ m/s. With one relaxation time, the current's spin polarisation is 2%, in favour of the minority spin."]}, "run_times": {"this_property": ["r²SCAN+rVV10 single point with band energies, 9 runs (13 atoms, 336 k-points, spin-polarised): from 57 s (bands at 70 k-points) to 1.7 min (bands at 462 k-points) on 16 vCPUs (AMD EPYC), summing to 13 min.", "BoltzTraP2, band interpolation and Boltzmann transport, 4 runs (13 atoms, 16 bands): from 4 s (70 irreducible k-points) to 9 s (1,386 irreducible k-points) on 4 vCPUs (AMD EPYC), summing to 21 s.", "Together these used 3.5 vCPU-hours."]}}